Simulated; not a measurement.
{"formula": "Cs9Tl4O3", "space_group": "I23", "property": "surface energy and work function", "of": {"face": "(1 1 0)", "terminations": ["Cs, with Cs at 2.28 Å, O (out of CsO) at 2.74 Å and 2 Cs at 3.06 Å beneath it as cut", "Cs (out of CsO), with Tl at 0.58 Å, Cs at 0.89 Å, TlO at 1.53 Å and Cs2Tl4 at 3.17 Å beneath it as cut"]}, "method": {"name": "r²SCAN on a slab", "program": "dft", "known_error": "In our r²SCAN tests on four faces of Fe and Ni, work functions were 0.25 to 1.0 eV too low, and Fe's mean surface energy matched measurement; other magnets' are untested."}, "notes": ["The slab was started in the crystal's magnetic order, and no other was tried at the face.", "The surface stress is rough: in our test on one face of a metal, it went from 0.8 to 1.9 N/m with the mesh and the thickness.", "The cut isn't flat, but goes round some atoms.", "The cut breaks 3.1 Cs–O (2.98 Å) and 3.1 Cs–Tl (4.04 Å) bonds per nm², for the two new faces together.", "The slab's two sides differ, so its energy and stress are their means, and any pair of numbers is in the order of the terminations.", "The slab is bare and stoichiometric. A learned potential (PET-OMat) chose its cut and starting positions, from which r²SCAN relaxed it, with its middle held. A reconstruction may have been missed, and no other thickness was tried.", "The values leave out spin–orbit coupling.", "The remaining notes are on the crystal's structure and ground state.", "The ground state's band edges weren't searched for again with spin–orbit coupling, so its gap with that may be too wide. The ground state's two gaps alone don't show whether spin–orbit coupling has inverted the bands.", "r²SCAN can give a metal moments that are too large, or that the real one lacks, and can choose the wrong order."], "caution": "Some of these results are doubtful; see the notes after them.", "values": {"mean_surface_energy_J_per_m2": 0.2, "work_function_eV": [1.9, 1.9], "mean_tensile_surface_stress_averaged_over_directions_N_per_m": 0.1, "outer_atoms_move_out_from_slab_middle_A": [{"Cs": -0.06}, {"Cs": 0.07}]}, "structure": {"cell": {"a": 13.523}, "sites": [["Cs", "12d", 0.365, 0, 0], ["Cs", "24f", 0.0465, 0.2849, 0.3302], ["Tl", "8c", 0.0876, 0.0876, 0.0876], ["Tl", "8c", 0.3644, 0.3644, 0.3644], ["O", "12e", 0.1683, 0.5, 0]], "relaxed_in": "r²SCAN", "starting_structure": "a measured one from the Crystallography Open Database", "slab": {"atoms": 64, "thickness_A": 19.1, "surface_cell": {"a": 11.71, "b": 11.71, "gamma": 109.5}}}, "ground_state": {"method": "r²SCAN", "program": "dft", "energy_above_hull_meV_per_atom": 12, "magnetic_order": "ferromagnetic", "kind_of_order_is_decided_in_this_method": false}, "notes_on_the_results": {"notes": ["Relaxing moves Cs atoms by up to 3.0 Å, so the values are of a face that has rearranged, and may no longer end as it was cut.", "The atoms of so soft a crystal can stay where the learned potential left them, with forces under the limit, so the outer atoms' moves are unsure.", "Another cut of this face, which the learned potential puts about as low or lower, wasn't calculated to the end or failed a check.", "The remaining notes are on the crystal's structure and ground state.", "The ground state's Fermi level lies about 0.5 eV below a gap of about 0.3 eV, with 4 holes between them for every 32 atoms.", "The moments vanish in a run with spin–orbit coupling, so the magnetic order that is given may exist only without it."]}, "run_times": {"this_property": ["The learned potential PET-OMat, first guess at the structure, which DFT may not use (32 atoms): 14 s on 4 vCPUs (AMD EPYC).", "The learned potential PET-OMat, screening and relaxations of candidate slabs, 4 runs: from 83 s (at most 96 atoms, 1 face) to 5.4 min (at most 96 atoms, 7 faces) on 16 vCPUs, summing to 13 min.", "r²SCAN relaxation in a fixed cell, 4 runs (64 atoms, spin-polarised, cell with vacuum): from 3.0 min (9 k-points, 6 steps) to 26 min (8 k-points, 13 steps) on 16 vCPUs, summing to 61 min.", "r²SCAN relaxation in a fixed cell, 2 runs (64 atoms, 16 k-points, spin-polarised, cell with vacuum): 12 min (9 steps) and 16 min (6 steps) on 32 vCPUs (Intel Xeon).", "r²SCAN single point, 9 runs (spin-polarised): from 3.0 min (32 atoms, 160 k-points) to 26 min (64 atoms, 25 k-points, cell with vacuum) on 16 vCPUs, summing to 83 min.", "r²SCAN single point with band energies (64 atoms, 15 k-points, bands at 10 k-points, spin-polarised, cell with vacuum): 42 min on 16 vCPUs (Intel Xeon).", "Together these used 68 vCPU-hours.", "These runs were for 6 cuts of its faces together."]}}